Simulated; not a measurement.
{"formula": "Na2CrNpO6", "space_group": "P2_1/c", "property": "Bader charges", "method": {"name": "r²SCAN+U (U = 1 eV on Cr and 1 eV on Np), with Bader's analysis of the density", "program": "our DFT code", "known_error": "In our tests on over 100 crystals, our DFT code's and VASP's mean charges of an element differed by 0.01 e in the median, and by about 0.3 e at most, in perchlorates, where our DFT code's match a calculation with all the electrons."}, "notes": ["A Bader charge is not an oxidation state: in a salt it's usually smaller, and in an alloy it also counts how the atoms share the space.", "Our own script averages the atoms' charges, and gives any maximum of the density on a bond between two like atoms of a non-metal or metalloid to those atoms.", "The values leave out spin–orbit coupling.", "The remaining notes are on the crystal's structure and ground state.", "The ground state's moments on neptunium are the spins alone, without the orbital moments that spin–orbit coupling brings. The real moments on neptunium, and their order, may be quite different, or they may vanish.", "In our tests on oxides, the gap in r²SCAN with a U missed measured ones by 0.5 eV on average, and was about as often too wide as too narrow.", "With spin–orbit coupling a gap in r²SCAN+U is usually too narrow, so it needn't be nearer the real one than the gap without.", "r²SCAN+U can choose the wrong magnetic order, or give one to a crystal that really has none."], "values": {"mean_charges_e": {"Na": 0.89, "Cr": 1.95, "Np": 2.91, "O": -1.11}, "mean_basin_volumes_Å3": {"Na": 8.0, "Cr": 7.6, "Np": 13.1, "O": 13.5}}, "structure": {"cell": {"a": 5.462, "b": 5.538, "c": 9.489, "beta": 124.94}, "sites": [["Na", "4e", 0.2419, 0.0337, 0.7494], ["Cr", "2a", 0, 0, 0], ["Np", "2d", 0.5, 0, 0.5], ["O", "4e", 0.1658, 0.2131, 0.46], ["O", "4e", 0.2484, 0.7073, 0.4598], ["O", "4e", 0.3247, 0.019, 0.2469]], "relaxed_in": "r²SCAN+U (U = 1 eV on Cr and 1 eV on Np)", "starting_structure": "a calculated one from the Alexandria database"}, "ground_state": {"method": "r²SCAN+U", "program": "our DFT code", "energy_above_hull_meV_per_atom": 136, "magnetic_order": "ferromagnetic"}, "run_times": {"this_property": ["Our DFT code, r²SCAN+U single point with Bader charges (20 atoms, 192 k-points, spin-polarised): 58 s on 16 vCPUs (Intel Xeon)."]}}